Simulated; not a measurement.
{"formula": "InGaAs2", "space_group": "P-4m2", "property": "point defect", "of": {"defect": "O on As's site"}, "method": {"name": "r²SCAN+rVV10 supercell at one k-point, searched from several starting structures in PBEsol, corrected for its size, and set against HSE06's band edges", "program": "VASP 6.6.1, with our DFT code for the band edges and the permittivity, and pydefect 0.10.1 for the correction", "known_error": "Twenty donors' levels were 0.15 eV from measured ones on average, but the seven deeper than 0.1 eV were 0.4 off and the worst 1.4; formation energies were 0.5 eV off for Schottky and Frenkel pairs, nearly all in halides, and a like calculation of neutral oxygen vacancies was 0.8 eV off."}, "notes": ["O₂ is taken as no richer than at 1000 K and 1 bar, and all else is at 0 K.", "Only the nearest neighbours are listed, so longer bonds may be left out."], "caution": "Some of these results are doubtful; see the notes after them.", "structure": {"cell": {"a": 4.136, "c": 5.898}, "sites": [["In", "1a", 0, 0, 0], ["Ga", "1c", 0.5, 0.5, 0.5], ["As", "2g", 0, 0.5, 0.2702]], "relaxed_in": "r²SCAN+rVV10", "starting_structure": "a calculated one from the Materials Project"}, "values": {"host_band_gap_eV": 0.7, "stable_charges": [1, -1], "transition_levels": [{"charges": "+1/-1", "above_valence_band_eV": 0.51, "below_conduction_band_eV": 0.19}], "formation_energy_with_fermi_level_at_valence_band_top_eV": {"+1": 1.64, "0": 2.25, "-1": 2.65}, "formation_energy_with_fermi_level_in_mid_gap_eV": 1.99, "growth_for_these_energies": {"favours_the_defect": "most", "chemical_potentials_from_elements_at_0_K_eV": {"O": -3.47, "As": -0.72}, "in_equilibrium_with": ["the phases into which the crystal would decompose, in its place", "elemental In", "solid InAs from the Materials Project", "solid Ga₂O₃ from the Materials Project"]}, "capture_of_a_carrier": {"charge_before": -1, "captures": "hole", "zero_phonon_line_eV": 0.4, "relaxation_energy_eV": 0.33, "mean_phonon_energy_meV": 18, "huang_rhys_factor": 18.2, "classical_barrier_to_nonradiative_capture_eV": 0.0, "emission_peak_if_radiative_eV": null, "emission_width_at_300_K_eV": null}}, "ground_state": {"method": "r²SCAN+rVV10", "program": "our DFT code", "energy_above_hull_meV_per_atom": 23, "magnetic_order": "none"}, "notes_on_the_results": {"notes": ["Charges from +1 to −3 were calculated, in a supercell of 48 atoms whose images lie 11.0 Å apart. There, at one mean-value k-point, away from Γ, VASP relaxed 17 defect structures with PBEsol, and then, with r²SCAN+rVV10, the best at each charge that the defect held. A relaxation stops, often at its first step in the second functional, once it is predicted to gain under 4 meV more in the first or 8 meV in the second, and that gain is counted. One that runs out of steps may have up to 50 meV left. The size correction (after Kumagai and Oba) uses a static permittivity of 14.7 to 15.3 by axis. Across a direct gap of only 0.37 eV that permittivity may be too large, and so the correction too small.", "Aligned by the mean electrostatic potential, HSE06's valence-band top lies 0.15 eV below r²SCAN+rVV10's, and its conduction-band bottom 0.21 eV above r²SCAN+rVV10's, whose gap is 0.34 eV with the supercell's settings. Unless it is said below, a deep level stays put while those edges move, so its depth changes by that edge's shift.", "The level (+1/−1) takes more than one electron at once (negative U), and there the charge 0 lies 0.11 eV higher.", "At a charge of +1, it has 2 Ga at 2.11 to 2.14 Å and 2 In at 2.38 Å, where As had 2 Ga at 2.47 Å and 2 In at 2.61 Å. At a charge of −1, it has 2 Ga at 1.93 Å and 2 In at 2.62 to 2.67 Å, where As had 2 Ga at 2.47 Å and 2 In at 2.61 Å, and lies 0.7 Å off the site.", "These energies put the crystal 23 meV per atom above its competing phases of other formulas, which is within the functional's error, so it is taken as level with them, which narrows the chemical potentials' range or fixes them.", "At a charge of −1 the defect can capture a hole from the valence-band top, which frees 0.40 eV. The atoms then move, by 7.6 amu^½ Å in mass-weighted distance, and give 0.33 eV to phonons, so the emission peaks at 0.07 eV. Of that relaxation, 0.02 eV is the correction for the cell's size, mostly for the ions' polarisation beyond it. The motion and its forces are only those within the cell. By the forces that set off that motion, the phonons' mean energy is 18 meV, and so the Huang–Rhys factor is 18. That makes the band 0.18 eV wide at half its height in the cold, and 0.32 eV at 300 K. The two states' parabolas cross 0.00 eV up, which is the classical barrier to capture without light. Any error in HSE06's gap passes into these energies. This capture is at the level (0/−1), 0.40 eV above the valence-band top and 0.30 eV below the conduction-band bottom. That isn't among the levels above, since the state at a charge of 0 misses being stable by 0.11 eV where it comes nearest. In that state, with one unpaired electron and 38% of the atoms' spin on two In and one O, it has 2 Ga at 2.06 Å and 2 In at 2.40 Å, where As had 2 Ga at 2.47 Å and 2 In at 2.61 Å. Stiff modes rule the phonons' mean energy, so the Huang–Rhys factor is a lower bound. By these energies so much of what the capture frees goes to phonons that it would hardly give light, so its peak and width are only for information. In our tests in GaN, this method's emission peaks were 0.15 to 0.9 eV too low.", "These numbers aren't settled, and are only for information. With the Fermi level at the valence-band top, the formation energy came out at 6.49 eV at a charge of −3.", "With the Fermi level at the valence-band top, the formation energy is 4.59 eV at a charge of −2. By these runs that charge is never stable, and in a larger cell the defect may not keep it.", "The remaining notes are on the crystal's structure and ground state.", "Another structure of this formula, one from Alexandria in space group I-42d, lies 15 meV per atom below the crystal.", "In r²SCAN+rVV10, a gap as narrow as this crystal's is often half the real one, or less."]}, "run_times": {"this_property": ["Our DFT code, r²SCAN single point, 2 runs (4 atoms): 5 s (96 k-points) and 10 s (392 k-points) on 4 vCPUs (AMD EPYC).", "Our DFT code, r²SCAN single point with band energies, 4 runs (4 atoms): from 6 s (216 k-points, bands at 3 k-points) to 14 s (216 k-points, bands at 138 k-points) on 4 vCPUs (AMD EPYC), summing to 34 s.", "Our DFT code, HSE06 single point with band energies (4 atoms, 245 k-points, bands at 1 k-point): 33 s on 16 vCPUs (AMD EPYC).", "Our DFT code, r²SCAN DFPT Γ-point phonons, permittivity and Born charges with their ground state (4 atoms, 392 k-points, further k-points of its own for the field's response): 38 s on 16 vCPUs (AMD EPYC).", "pydefect, finite-size charge corrections, 19 runs: 2 to 3 s each on 4 vCPUs (AMD EPYC), summing to 46 s.", "Its runs, timed or not, include those on the perfect crystal, and any on an element, but not those behind its hull of competing phases."]}}